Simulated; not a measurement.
{"formula": "Sr(NO3)2", "space_group": "Pa-3", "property": "an insulator's onset of absorption, refractive index and limiting solar efficiency", "method": {"name": "an absorption spectrum, starting from the crystal as relaxed in r²SCAN", "program": "dft", "settings": {"gap": "own", "wavelength": 589, "thickness": 500}, "run_in": "r²SCAN", "by_quantity": ["optical gap: r²SCAN with independent particles and r²SCAN's gap, where absorption reaches 1 per μm", "birefringence: r²SCAN with independent particles and r²SCAN's gap, at 589 nm; in size", "birefringence: r²SCAN with independent particles and r²SCAN's gap, at long wavelengths; in size", "electronic permittivity: r²SCAN with independent particles and r²SCAN's gap", "refractive index: r²SCAN with independent particles and r²SCAN's gap, at 589 nm", "refractive index: r²SCAN with independent particles and r²SCAN's gap, at long wavelengths"], "in_general": "Direct transitions are summed as independent particles, usually on r²SCAN's bands, and all are moved by one shift, to the chosen method's least direct gap. Excitons, local fields, phonons and spin–orbit coupling are left out. Abbe numbers are typically a quarter too high, and absorption near the edge is often only half the measured. The DFT code gives the shifted dielectric function and the gap's transitions, from few k-points, since it interpolates by k·p theory. Our own scripts work out the absorption, indices, Kane energy and a film's limiting efficiency under NREL's ASTM G173 spectrum."}, "values": {"photon_energy_at_which_absorption_reaches_1_per_μm_in_eV": 4.4, "height_of_the_onset_of_absorption_above_the_band_gap_in_eV": 0, "Kane_energy_of_the_transition_across_the_least_direct_gap_in_eV": 0.18, "spread_of_the_onset_of_absorption_between_polarisations_in_eV": 0, "absorption_coefficient_at_589_nm_in_per_μm": 0, "limiting_solar_efficiency_of_a_film_500_nm_thick_in_%": 0, "refractive_index_at_589_nm": 1.76, "refractive_index_at_589_nm_if_that_lies_below_the_direct_gap": 1.76, "long-wave_refractive_index_by_independent_particles": 1.71, "electronic_permittivity_by_independent_particles": 2.94, "birefringence_at_589_nm": 0, "birefringence_at_589_nm_if_that_lies_below_the_direct_gap": 0, "long-wave_birefringence_by_independent_particles": 0, "Abbe_number": 22.9}, "structure": {"cell": {"a": 7.768}, "sites": [["Sr", "4a", 0, 0, 0], ["N", "8c", 0.3411, 0.3411, 0.3411], ["O", "24d", 0.0275, 0.7298, 0.7805]], "relaxed_in": "r²SCAN", "starting_structure": "a measured one from the Crystallography Open Database"}, "notes_on_the_results": {"notes": ["Optical spectrum by independent particles, in the DFT code with r²SCAN, without excitons, local fields, phonons or spin–orbit coupling. The least direct gap is the same as in r²SCAN, 4.40 eV. That is also its band gap.", "The transition across r²SCAN's least direct gap, at Γ, is weak: its Kane energy 2|p|²/m is 0.18 eV, as a mean over polarisations. Both ends of the gap are degenerate there, and the Kane energy is for one state at one end, summed over those at the other. If their numbers differ, that one state is at the end with fewer. The first one at that point whose mean Kane energy is 1 eV or more lies 0.99 eV higher.", "Averaged over polarisations, absorption reaches 1 per μm (10⁴ cm⁻¹) at 4.40 eV, which is at the band gap of 4.40 eV, and 10 per μm at 4.57 eV. At 589 nm (2.10 eV) there is none.", "Up to 11 eV, the mean ε₂ has peaks of 1.1 at 4.7 eV, 9.5 at 5.5 eV and 1.6 at 9.8 eV.", "With the ions held, the mean permittivity is 2.94 in the static limit, for a long-wave index of 1.71. At 589 nm the refractive index is 1.76. The index rises by 0.0331 from 656 to 486 nm, for an Abbe number of 22.9.", "So wide a gap takes little sunlight: a film 500 nm thick would have a limiting efficiency of 0.0%."]}, "run_times": {"this_calculation": ["r²SCAN single point with independent-particle optics, 2 runs (36 atoms, 54 k-points): 17 s (1 k-point for the optics, 81 empty bands) and 5.3 min (123 empty bands) on 4 vCPUs (AMD EPYC)."]}}